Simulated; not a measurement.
{"formula": "GaAl14Ge", "space_group": "Amm2", "property": "Bader charges", "method": {"name": "r²SCAN, with Bader's analysis of the density", "program": "our DFT code", "known_error": "In our tests on over 100 crystals, our DFT code's and VASP's mean charges of an element differed by 0.01 e in the median, and by about 0.3 e at most, in perchlorates, where our DFT code's match a calculation with all the electrons."}, "notes": ["Sites are numbered by element in the order of the structure's list, and are given only where an element's atoms differ by 0.05 e or more.", "A Bader charge is not an oxidation state: in a salt it's usually smaller, and in an alloy it also counts how the atoms share the space.", "Our own script averages the atoms' charges, and gives any maximum of the density on a bond between two like atoms of a non-metal or metalloid to those atoms.", "Electrons between the atoms, as in an electride, count as an atom's unless the density has a maximum there."], "structure": {"cell": {"a": 9.311, "b": 5.683, "c": 9.758}, "sites": [["Ga", "2a", 0, 0, 0], ["Al", "2b", 0.5, 0, 0.1664], ["Al", "2b", 0.5, 0, 0.6664], ["Al", "4c", 0.25, 0, 0.8325], ["Al", "4c", 0.2507, 0, 0.3324], ["Al", "4d", 0, 0.2488, 0.2498], ["Al", "4e", 0.5, 0.2498, 0.9158], ["Al", "8f", 0.2526, 0.2494, 0.0832], ["Ge", "2a", 0, 0, 0.5029]], "relaxed_in": "r²SCAN", "starting_structure": "a calculated one from the Alexandria database"}, "values": {"mean_charges_e": {"Ga": -0.66, "Al": 0.13, "Ge": -1.14}, "charges_of_unlike_sites_e": {"Al1": -0.02, "Al2": -0.02, "Al3": 0.14, "Al4": 0.15, "Al5": 0.29, "Al6": 0.0, "Al7": 0.17}, "mean_basin_volumes_Å3": {"Ga": 19.1, "Al": 15.5, "Ge": 22.0}}, "ground_state": {"method": "r²SCAN", "program": "our DFT code", "energy_above_hull_meV_per_atom": 65, "magnetic_order": "none"}, "run_times": {"this_property": ["Our DFT code, r²SCAN single point with Bader charges (16 atoms, 864 k-points): 26 s on 16 vCPUs (AMD EPYC)."]}}